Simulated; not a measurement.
{"formula": "Na2CaMnF6", "space_group": "R3", "property": "relaxed structure and formation energy", "method": {"name": "r²SCAN+U (U = 1.7 eV on Mn)", "program": "dft", "known_error": "On oxides and halides with a U in our tests, it missed measured formation enthalpies by 0.03 eV per atom and volumes by 1% on average. Its competing phases and elements may have used any of our builds. Put on one zero, their energies agreed within 0.13 meV per atom in nine of ten, but about one magnetic run in fifty ended in another state."}, "notes": ["A learned potential took the relaxation's first steps, and DFT finished it. No distortion of lower symmetry was looked for, except any that an order of spins or orbitals brings, so the crystal may be unstable against one.", "The hull is built from a list of measured and predicted phases of these elements, in the same method. Most of those were relaxed by a learned potential and then loosely by DFT, which in a few left the potential's cell as it was.", "The energies of the metals with a U, and of O₂, F₂ and Cl₂, each have a shift that is fitted to measured formation enthalpies.", "In our tests on fluorides of Cr and Co, the method favoured the metal's higher valence by about 0.2 eV per metal atom, which bears on the energy above the hull.", "A label such as Na1 counts that element's sites, in the structure's order.", "The formation energy is relative to bcc Na, fcc Ca, Mn's fitted energy and F₂'s fitted energy.", "Our list of phases has no other structure of this formula, so none was compared.", "In our tests on five chlorides and bromides, the gap in r²SCAN with a U was up to 1.5 eV too narrow. We have tested no fluoride, whose gap may be several eV too narrow.", "r²SCAN+U can choose the wrong magnetic order, or give one to a crystal that really has none."], "caution": "Some of these results are doubtful; see the notes after them.", "structure": {"cell": {"a": 5.67, "c": 14.85}, "sites": [["Na", "3a", 0, 0, 0], ["Na", "3a", 0, 0, 0.4981], ["Ca", "3a", 0, 0, 0.2119], ["Mn", "3a", 0, 0, 0.7095], ["F", "9b", 0.0477, 0.3476, 0.7775], ["F", "9b", 0.0542, 0.6836, 0.2812]], "relaxed_in": "r²SCAN+U (U = 1.7 eV on Mn)", "before_relaxation": {"source": "a calculated one from the Alexandria database", "space_group": "R3", "cell": {"a": 5.755, "c": 15.121}, "sites": [["Na", "3a", 0, 0, 0], ["Na", "3a", 0, 0, 0.4983], ["Ca", "3a", 0, 0, 0.2125], ["Mn", "3a", 0, 0, 0.71], ["F", "9b", 0.0492, 0.3452, 0.7795], ["F", "9b", 0.0559, 0.6887, 0.2831]]}}, "values": {"formation_energy_eV_per_atom": -3.324, "energy_above_hull_meV_per_atom": 34, "band_gap_eV": 4.06, "gap_is_direct": false, "least_direct_gap_eV": 4.15, "density_g_per_cm3": 3.07, "volume_Å3_per_atom": 13.78, "magnetic_order": "ferromagnetic", "kind_of_order_is_decided_in_this_method": false, "net_moment_μB_per_formula_unit": 5.0, "dimensions_of_bonding": 3, "is_polar": true, "nearest_neighbours_Å": {"Mn–F": 2.11, "Ca–F": 2.22, "Na–F": 2.24}, "neighbours": {"Na1": "6 F (3 at 2.24 and 3 at 2.38 Å) [NaF₆ octahedron, angles 78 to 109°]", "Na2": "6 F (3 at 2.27 and 3 at 2.38 Å) [NaF₆ octahedron, angles 73 to 108°]", "Ca": "6 F (3 at 2.22 and 3 at 2.28 Å) [CaF₆ octahedron, angles 82 to 100°]", "Mn": "6 F (3 at 2.11 and 3 at 2.16 Å) [MnF₆ octahedron, angles 82 to 99°]", "F1": "1 Mn at 2.11 Å, 2 Na at 2.27 and 2.38 Å and 1 Ca at 2.28 Å", "F2": "1 Mn at 2.16 Å, 1 Ca at 2.22 Å and 2 Na at 2.24 and 2.38 Å"}, "shortest_distances_of_other_pairs_Å": {"Na–Mn": 3.14, "Na–Ca": 3.15}, "lowest_mixture_of_other_formulas": [{"formula": "Na2MnF4", "space_group": "Pbam", "share_of_atoms": 0.7, "formation_energy_eV_per_atom": -2.972, "structure_is_by_analogy": true}, {"formula": "CaF2", "space_group": "Fm-3m", "share_of_atoms": 0.3, "formation_energy_eV_per_atom": -4.259, "structure_is_from": "the Materials Project"}], "energy_above_that_mixture_meV_per_atom": 34}, "notes_on_the_results": {"notes": ["The lowest orders that were compared lie within 1 meV per magnetic atom of each other, so in this method the crystal would order only below about 10 K, if at all, unless other pairs of spins couple more strongly.", "Through its 6 F, Na1 shares a face with 1 Ca, edges with 3 Mn, and corners with 6 Na (Na–F–Na 123 to 126°) and 3 Ca. Through its 6 F, Na2 shares a face with 1 Mn, edges with 3 Ca, and corners with 6 Na (Na–F–Na 123 to 126°) and 3 Mn. Through its 6 F, Ca shares a face with 1 Na, edges with 3 Na, and corners with 3 Na and 6 Mn. Through its 6 F, Mn shares a face with 1 Na, edges with 3 Na, and corners with 3 Na and 6 Ca.", "The magnetic order is undecided, since the lowest states are too close to rank with confidence.", "The gap depends on the order: in r²SCAN+U and on the same k-points, another state, with opposed spins and no net moment, has a gap that is 0.21 eV wider.", "Occupations of the d shells' natural orbitals, out of 1 for each spin, with U = 1.7 eV on Mn: Mn, majority 1.00 × 5 and minority 0.07 × 2, 0.02 × 3.", "The band gap is indirect, from a point near k = (0, 0, 1.13) to Γ. Both edges of the gap belong to the majority spin. The least direct gap within one spin lies at Γ. Here k is in the reciprocal axes of the conventional cell."]}, "run_times": {"relaxation_and_ground_state": ["The learned potential PET-OMat, first guess at the structure, which DFT may not use (10 atoms): 7 s on 4 vCPUs (AMD EPYC).", "r²SCAN+U single point, 3 runs (spin-polarised): from 12 s (10 atoms, 4×4×4 k-mesh, light settings) to 22 s (10 atoms, 4×4×4 k-mesh) on 4 vCPUs (Intel Xeon), summing to 51 s.", "r²SCAN+U single point, 5 runs (spin-polarised): from 10 s (20 atoms, 32 k-points, light settings) to 25 s (20 atoms, 196 k-points) on 16 vCPUs (Intel Xeon), summing to 74 s.", "r²SCAN+U relaxation (10 atoms, 4×4×4 k-mesh, spin-polarised, 5 steps): 22 s on 4 vCPUs (Intel Xeon).", "r²SCAN+U single point with band energies, 2 runs (10 atoms, 392 k-points, spin-polarised): 19 s (bands at 38 k-points) and 24 s (bands at 89 k-points) on 16 vCPUs (Intel Xeon).", "Together these used 37 vCPU-minutes."]}}